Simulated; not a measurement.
{"formula": "Ca2MgRh5Si2", "space_group": "P4/mbm", "property": "plasma frequency and Fermi velocity", "method": {"name": "r²SCAN", "program": "The DFT code and BoltzTraP2 26.3.1", "known_error": "In our tests on 28 metals, its plasma frequencies missed the measured ones by 13% in the median and were mostly too high, most of all in the magnets Fe and FeSn, at 1.7 and 2.6 times the measured."}, "notes": ["BoltzTraP2 interpolated the bands from 1120 irreducible k-points. The sums over the Fermi surface are at 300 K, without spin–orbit coupling. The plasma frequency is Drude's, unscreened. All electrons are taken to have one mean free path λ, which isn't calculated. Correlations that make electrons heavier are left out."], "structure": {"cell": {"a": 10.019, "c": 3.249}, "sites": [["Ca", "4g", 0.1737, 0.6737, 0], ["Mg", "2a", 0, 0, 0], ["Rh", "2c", 0, 0.5, 0.5], ["Rh", "8j", 0.0685, 0.2153, 0.5], ["Si", "4g", 0.3738, 0.8738, 0]], "relaxed_in": "r²SCAN", "starting_structure": "a calculated one from the Alexandria database"}, "values": {"plasma_frequency_eV": 3.48, "rms_fermi_velocity_1e5_m_per_s": 4.39, "resistivity_times_mean_free_path_1e-16_ohm_m2": 18.9, "lowest_plasma_frequency_eV": 2.85, "highest_plasma_frequency_eV": 4.48, "resistivity_times_mean_free_path_along_best_axis_1e-16_ohm_m2": 11.0, "resistivity_times_mean_free_path_along_worst_axis_1e-16_ohm_m2": 29.4}, "ground_state": {"method": "r²SCAN", "program": "dft", "energy_above_hull_meV_per_atom": 5, "magnetic_order": "none"}, "notes_on_the_results": {"notes": ["The plasma frequency is 2.85 eV in the ab plane and 4.48 along c, with a root mean square of 3.48. On their own k-mesh, these sums have 0.39 states per eV and atom at the Fermi level.", "The resistivity times λ is 29.4 × 10⁻¹⁶ Ω m² in the ab plane and 11.0 along c, with a harmonic mean of 18.9."]}, "run_times": {"this_property": ["r²SCAN single point with band energies, 10 runs (20 atoms, 144 k-points): from 11 s (bands at 36 k-points) to 78 s (bands at 560 k-points) on 16 vCPUs, summing to 5.8 min.", "BoltzTraP2, band interpolation and Boltzmann transport, 5 runs (20 atoms, 12 bands): from 3 s (84 irreducible k-points) to 16 s (1,120 irreducible k-points) on 4 vCPUs (AMD EPYC), summing to 31 s.", "Together these used 96 vCPU-minutes."]}}